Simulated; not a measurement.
{"formula": "Ag2PbSeS", "space_group": "I4cm", "property": "refractive index and optical absorption", "method": {"name": "r²SCAN with spin–orbit coupling, by independent particles, with the shift that would give HSE06's gap without the coupling, and without excitons, local fields or phonons", "program": "dft", "known_error": "In our tests it missed 15 measured gaps of compounds of Tl, Pb or Bi by 0.4 eV on average, mostly too low, and eight refractive indices were 4% too high."}, "notes": ["Each transition is smeared by 0.1 eV, which limits how well an onset is placed.", "The remaining notes are on the crystal's structure and ground state.", "The ground state's two gaps alone don't show whether spin–orbit coupling has inverted the bands.", "r²SCAN+rVV10 puts Cu's and Ag's filled d levels too high, so such a compound's gap is typically 0.6 to 1.1 eV too narrow, and can close.", "With spin–orbit coupling a gap in r²SCAN+rVV10 is usually too narrow, unless the bands are inverted, so it needn't be nearer the real one than the gap without."], "caution": "Some of these results are doubtful; see the notes after them.", "structure": {"cell": {"a": 6.151, "c": 12.676}, "sites": [["Ag", "8c", 0.1657, 0.6657, 0], ["Pb", "4a", 0, 0, 0.2048], ["Se", "4b", 0.5, 0, 0.1814], ["S", "4a", 0, 0, 0.4173]], "relaxed_in": "r²SCAN+rVV10", "starting_structure": "a calculated one from the Alexandria database"}, "values": {"refractive_index_at_long_wavelengths": 3.6, "electronic_permittivity": 12.9, "refractive_index_at_589_nm": 4.09, "refractive_index_at_589_nm_by_polarisation": {"across c": 4.26, "along c": 3.8}, "birefringence_at_long_wavelengths": 0.658, "birefringence_at_589_nm": 0.457, "abbe_number": null, "onset_of_direct_absorption_at_1_per_μm_eV": 0.83, "onset_above_band_gap_eV": 0.34, "onset_of_direct_absorption_at_10_per_μm_eV": 1.53, "direct_absorption_at_589_nm_per_μm": 28, "efficiency_of_an_ideal_solar_cell_0.5_μm_thick_by_direct_absorption_percent": 11.4}, "ground_state": {"method": "r²SCAN+rVV10", "program": "dft", "energy_above_hull_meV_per_atom": 54, "magnetic_order": "none"}, "notes_on_the_results": {"notes": ["Every transition is moved up by 0.19 eV, which without the coupling would make the least direct gap 0.99 eV, as in HSE06. The coupling narrows r²SCAN's least direct gap by 0.48 eV, to 0.31 eV, which the shift makes 0.50 eV. It narrows r²SCAN's band gap by 0.50 eV, and the same change turns the 0.99 eV in HSE06 into 0.49 eV.", "Direct absorption that is under 1 per μm, but can still matter in a thick piece, begins at the least direct gap of 0.50 eV.", "Some polarisation reaches 1 per μm at 0.81 eV, and at 1.27 eV all of them do, a spread of 0.46 eV. By axis, it is first reached at 0.81 eV across c and 1.27 eV along c.", "Up to 8 eV, the mean ε₂, smoothed by 0.1 eV, has a peak of 15 at 2.7 eV.", "Light of 589 nm lies above the direct gap, so the index there is the real part of a complex one, which we haven't tested and which can change fast with the wavelength. The mean index doesn't rise from 656 nm to 486, where it is 4.08 and 3.72, so it has no Abbe number.", "Sunlight (AM1.5G) offers 66.8 mA/cm² above the band gap of 0.49 eV, of which a film 500 nm thick on a mirror, with no reflection at its front, absorbs 54.9. With only the radiative loss of a perfect absorber with that gap, a film's efficiency would be 11.4%.", "Without the coupling, by the same functional and shift, absorption would reach 1 per μm at 1.32 eV, which is 0.33 eV above its band gap of 0.99 eV; the spread between polarisations would be 0.45 eV; at 589 nm the absorption would be 16 per μm and the index 4.34; a film's efficiency would be 22.8%.", "The coupling could be strong enough here to have inverted the bands, which this crystal's symmetry wouldn't show. If it has, this isn't an ordinary insulator's spectrum."]}, "run_times": {"this_property": ["r²SCAN single point, 2 runs (10 atoms): 14 s (36 k-points) and 23 s (144 k-points) on 4 vCPUs (Intel Xeon).", "r²SCAN single point with band energies, 2 runs (10 atoms, 5×5×5 k-mesh): 21 s (bands at 4 k-points) and 43 s (bands at 61 k-points) on 4 vCPUs (Intel Xeon).", "HSE06 single point with band energies (10 atoms, 75 k-points, bands at 4 k-points): 31 s on 16 vCPUs (Intel Xeon).", "HSE06 single point (10 atoms, 75 k-points): 26 s on 16 vCPUs (Intel Xeon).", "r²SCAN+SOC single point with band energies (10 atoms, 75 k-points, with a search for the band edges over many further k-points): 30 s on 16 vCPUs (Intel Xeon).", "r²SCAN+SOC ground state and band symmetries (10 atoms, 4×4×4 k-mesh): 41 s on 16 vCPUs (Intel Xeon).", "r²SCAN+SOC single point with independent-particle optics (10 atoms, 243 k-points, 6,561-point k-mesh for the optics, 238 bands): 15 min on 16 vCPUs (Intel Xeon).", "r²SCAN single point with independent-particle optics (10 atoms, 243 k-points, 6,561-point k-mesh for the optics, 119 bands): 2.4 min on 16 vCPUs (Intel Xeon).", "r²SCAN single point with independent-particle optics (10 atoms, 147 k-points, 119 bands, k·p interpolation between the k-points): 1.8 min on 4 vCPUs (Intel Xeon).", "Together these used 5.4 vCPU-hours."]}}